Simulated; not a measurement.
{"formula": "NiSbSe", "space_group": "P2_13", "property": "phonon spectrum", "method": {"name": "harmonic phonons by finite displacements in r²SCAN", "program": "The DFT code for the forces and phonopy 4.13 for the interpolation, with our own scripts for the force constants and sums", "known_error": "In our tests on crystals that r²SCAN makes metals without moments, the entropy at 298 K was typically 2% from the measured one and at worst 13% too low (13 crystals), the highest optical frequency at Γ, without any longitudinal shift, typically 4% and at worst 14% (14), and the zone's boundary wasn't tested."}, "notes": ["The force constants are from frozen waves at 4 distinct wavevectors, on a superlattice that is at least 12 Å across.", "The electrons are smeared by 0.15 eV, which weakens any anomaly that comes from the Fermi surface.", "The sums over the modes are given whether or not the crystal survives to each temperature, and leave out anharmonicity, thermal expansion and the electrons' part.", "The k-points can move a metal's low modes far: in our tests a denser mesh raised one by half in one metal, and made a large imaginary one real in another.", "An instability that the Fermi surface causes between the calculated wavevectors could be missed, as could a weak one to a uniform strain.", "The Debye temperature is that of a Debye spectrum with the same mean frequency, and can lie far from the usual one, which rests on the sound waves.", "The dispersion's lines are in the reciprocal axes of the conventional cell, and run from Γ up to the wave that doubles the primitive cell. A point with * is interpolated, which is least sure for the lowest branches, and can make a real mode imaginary.", "The values leave out spin–orbit coupling."], "values": {"has_imaginary_modes": false, "highest_frequency_cm-1": 218, "optical_frequencies_at_gamma_cm-1": [89, 89, 89, 92, 103, 103, 126, 126, 126, 140, 140, 147, 147, 147, 169, 169, 169, 178, 190, 190, 190, 195, 196, 196, 196, 204, 204, 204, 204, 204, 218, 218, 218], "frequencies_at_zone_boundary_cm-1": {"X": [60, 60, 63, 63, 100, 100, 106, 106, 111, 111, 117, 117, 133, 133, 136, 136, 148, 148, 174, 174, 187, 187, 193, 193, 197, 197, 199, 199, 200, 200, 206, 206, 210, 210, 215, 215], "M": [80, 80, 85, 85, 92, 92, 96, 96, 114, 114, 117, 117, 131, 131, 142, 142, 151, 151, 159, 159, 189, 189, 192, 192, 195, 195, 201, 201, 206, 206, 206, 206, 211, 211, 211, 211], "R": [95, 95, 95, 95, 97, 97, 97, 97, 115, 115, 115, 115, 128, 128, 128, 128, 163, 163, 163, 163, 184, 184, 184, 184, 197, 197, 197, 197, 209, 209, 209, 209, 210, 210, 210, 210]}, "dispersion_cm-1": {"(ζ, 0, 0)": {"ζ = 0": [0, 0, 0, 89, 89, 89, 92, 103, 103, 126, 126, 126, 140, 140, 147, 147, 147, 169, 169, 169, 178, 190, 190, 190, 195, 196, 196, 196, 204, 204, 205, 205, 205, 218, 218, 218], "ζ = 1/4*": [32, 34, 62, 80, 87, 92, 101, 102, 108, 117, 118, 125, 136, 139, 141, 146, 149, 159, 171, 172, 181, 188, 193, 193, 194, 196, 198, 199, 200, 202, 205, 206, 206, 215, 216, 216], "ζ = 1/2": [60, 60, 63, 63, 100, 100, 106, 106, 111, 111, 117, 117, 133, 133, 136, 136, 148, 148, 174, 174, 187, 187, 193, 193, 197, 197, 199, 199, 200, 200, 206, 206, 210, 210, 215, 215]}, "(ζ, ζ, 0)": {"ζ = 0": [0, 0, 0, 89, 89, 89, 92, 103, 103, 126, 126, 126, 140, 140, 147, 147, 147, 169, 169, 169, 178, 190, 190, 190, 195, 196, 196, 196, 204, 204, 205, 205, 205, 218, 218, 218], "ζ = 1/4*": [46, 51, 80, 84, 88, 92, 99, 102, 109, 113, 115, 119, 133, 136, 141, 143, 149, 161, 165, 173, 184, 189, 191, 193, 194, 198, 199, 200, 200, 204, 205, 206, 208, 213, 214, 215], "ζ = 1/2": [80, 80, 85, 85, 92, 92, 96, 96, 114, 114, 117, 117, 131, 131, 142, 142, 151, 151, 159, 159, 189, 189, 192, 192, 195, 195, 201, 201, 206, 206, 206, 206, 211, 211, 211, 211]}, "(ζ, ζ, ζ)": {"ζ = 0": [0, 0, 0, 89, 89, 89, 92, 103, 103, 126, 126, 126, 140, 140, 147, 147, 147, 169, 169, 169, 178, 190, 190, 190, 195, 196, 196, 196, 204, 204, 205, 205, 205, 218, 218, 218], "ζ = 1/4*": [59, 59, 87, 89, 91, 92, 101, 103, 108, 113, 114, 115, 132, 133, 140, 143, 145, 163, 167, 167, 184, 188, 190, 190, 196, 196, 201, 201, 203, 203, 205, 207, 208, 213, 213, 214], "ζ = 1/2": [95, 95, 95, 95, 97, 97, 97, 97, 115, 115, 115, 115, 128, 128, 128, 128, 163, 163, 163, 163, 184, 184, 184, 184, 197, 197, 197, 197, 209, 209, 209, 209, 210, 210, 210, 210]}}, "density_of_states": {"bin_width_cm-1": 20, "percent_of_modes": [0, 1, 2, 5, 11, 15, 9, 8, 6, 19, 26]}, "mean_frequency_cm-1": 154, "mean_frequency_by_element_cm-1": {"Ni": 181, "Sb": 127, "Se": 152}, "debye_temperature_of_the_mean_frequency_K": 295, "widest_gap_cm-1": 0, "zero_point_energy_meV_per_atom": 28.6, "vibrational_free_energy_meV_per_atom": {"50 K": 28, "100 K": 24, "200 K": 5, "298 K": -26, "600 K": -164, "1000 K": -406}, "vibrational_entropy_J_per_K_mol_atoms": {"50 K": 3.1, "100 K": 11.5, "200 K": 25.4, "298 K": 34.6, "600 K": 51.6, "1000 K": 64.2}, "isochoric_heat_capacity_J_per_K_mol_atoms": {"50 K": 7.3, "100 K": 16.7, "200 K": 22.4, "298 K": 23.7, "600 K": 24.6, "1000 K": 24.8}, "isochoric_specific_heat_at_298_K_J_per_g_K": 0.274, "mean_on_site_force_constant_N_per_m": {"Ni": 120, "Sb": 132, "Se": 116}, "rms_displacement_along_one_axis_at_298_K_Å": {"Ni": 0.079, "Sb": 0.078, "Se": 0.078}, "rms_displacement_along_one_axis_at_0_K_Å": {"Ni": 0.042, "Sb": 0.036, "Se": 0.04}}, "structure": {"cell": {"a": 6.101}, "sites": [["Ni", "4a", 0.2578, 0.2578, 0.2578], ["Sb", "4a", 0.6209, 0.6209, 0.6209], ["Se", "4a", 0.8737, 0.8737, 0.8737]], "relaxed_in": "r²SCAN", "starting_structure": "a measured one from the Crystallography Open Database"}, "ground_state": {"method": "r²SCAN", "program": "dft", "energy_above_hull_meV_per_atom": 0, "magnetic_order": "none"}, "notes_on_the_results": {"notes": ["The zone's boundary is listed only where a wave doubles the cell. The softest mode there has 54% of its kinetic energy on Sb, 26% on Se and 20% on Ni, and moves the atoms mostly across the wavevector. Sb moves furthest.", "The spectrum has no gap wider than 6 cm⁻¹."]}, "run_times": {"this_property": ["r²SCAN single point (12 atoms, 432 k-points): 34 s on 4 vCPUs (AMD EPYC).", "r²SCAN single point, 28 runs: from 36 s (12 atoms, 432 k-points) to 2.8 min (24 atoms, 6×6×6 k-mesh) on 16 vCPUs, summing to 40 min.", "phonopy, phonon spectrum and thermal properties from given force constants (12 atoms): 2 s on 4 vCPUs (AMD EPYC).", "phonopy, phonon density of states from given force constants (12 atoms): 2 s on 4 vCPUs (AMD EPYC).", "phonopy, phonon dispersion from given force constants (12 atoms): 2 s on 4 vCPUs (AMD EPYC).", "Together these used 11 vCPU-hours."]}}